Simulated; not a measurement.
{"formula": "ZrP2S8", "space_group": "P-4n2", "property": "spin–orbit splittings at the band edges", "method": {"name": "r²SCAN with spin–orbit coupling", "program": "dft", "known_error": "In our tests on 11 semiconductors with no atom heavier than tellurium, r²SCAN's split-off energies were typically 5% under the measured ones (in Carrier and Wei, arXiv:cond-mat/0403409), while its gaps are usually too narrow, and its spin splittings have had only one test against measurement (Sakano et al., arXiv:1205.3005)."}, "notes": ["The bands, and so the gap, were made self-consistent with spin–orbit coupling, with no atom moved.", "Coordinates of k are in the reciprocal axes of the conventional cell.", "The remaining notes are on the crystal's structure and ground state.", "The gap in r²SCAN+rVV10 is typically 20 to 30% too narrow, by our tests."], "values": {"r²SCAN_gap_without_the_coupling_eV": 1.62, "r²SCAN_gap_with_the_coupling_eV": 1.62, "valence_top_at": "near k = (0.33, 0, 0)", "conduction_bottom_at": "Γ", "valence_spin_splitting_meV": 1, "valence_spin_splitting_coefficient_α_eV_Å": "under 0.05", "conduction_spin_splitting_meV": 0, "conduction_spin_splitting_coefficient_α_eV_Å": "under 0.05"}, "structure": {"cell": {"a": 12.437, "c": 7.184}, "sites": [["Zr", "4f", 0.0958, 0.4042, 0.25], ["P", "8i", 0.0743, 0.168, 0.0764], ["S", "8i", 0.0055, 0.7834, 0.3007], ["S", "8i", 0.0197, 0.8572, 0.8359], ["S", "8i", 0.0567, 0.5606, 0.4906], ["S", "8i", 0.1848, 0.2746, -0.0044]], "relaxed_in": "r²SCAN+rVV10", "starting_structure": "a guess, made by putting other elements into another crystal's structure, and relaxing or resizing it with learned potentials"}, "ground_state": {"method": "r²SCAN+rVV10", "program": "dft", "energy_above_hull_meV_per_atom": 3, "magnetic_order": "none"}, "notes_on_the_results": {"notes": ["Without the coupling, neither edge is a threefold level that lies clear of the other bands, so no split-off energy is given.", "Spins at the valence edge: the band's two branches lie within 1 meV of each other. Near X they have no splitting that is linear in k, or one with a coefficient under 0.05 eV Å. The fit gives about 0.006, which is too small to be resolved here.", "Spins at the conduction edge: the band's two branches lie within 1 meV of each other. Near Γ they have no splitting that is linear in k, or one with a coefficient under 0.05 eV Å. The fit gives about 0.009, which is too small to be resolved here."]}, "run_times": {"this_property": ["r²SCAN single point (44 atoms, 8 k-points): 20 s on 4 vCPUs (AMD EPYC).", "r²SCAN single point (44 atoms, 54 k-points): 17 s on 16 vCPUs (AMD EPYC).", "r²SCAN single point with band energies, 2 runs (44 atoms, 8 k-points): 11 s (bands at 3 k-points) and 30 s (bands at 30 k-points) on 16 vCPUs (AMD EPYC).", "r²SCAN+SOC single point with band energies (44 atoms, 8 k-points, with a search for the band edges over many further k-points): 4.8 min on 16 vCPUs (AMD EPYC).", "Together these used 94 vCPU-minutes."]}}